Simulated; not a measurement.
{"formula": "CaCuSn4", "space_group": "Cmcm", "property": "relaxed structure and formation energy", "method": {"name": "r²SCAN", "program": "dft", "known_error": "On alloys and other crystals with few anions or none in our tests, it missed measured formation enthalpies by 0.05 eV per atom and volumes by 1.5% on average. Its competing phases and elements may have used any of our builds. Put on one zero, their energies agreed within 0.13 meV per atom in nine of ten, but about one magnetic run in fifty ended in another state."}, "notes": ["A learned potential took the relaxation's first steps, and DFT finished it. No distortion of lower symmetry was looked for, except any that an order of spins or orbitals brings, so the crystal may be unstable against one.", "The values with spin–orbit coupling rest on a further run, with no atom moved. All the others leave it out.", "The hull is built from a list of measured and predicted phases of these elements, in the same method. Most of those were relaxed by a learned potential and then loosely by DFT, which in a few left the potential's cell as it was.", "In our tests the cohesive energies of 22 transition metals missed by 0.4 eV per atom on average, and a compound carries its elements' errors in proportion.", "The states at the Fermi level are averaged over about 0.1 eV.", "A label such as Sn1 counts that element's sites, in the structure's order.", "The formation energy is relative to fcc Ca, fcc Cu and grey Sn.", "Our list of phases has no other structure of this formula, so none was compared.", "r²SCAN puts grey tin, the reference for Sn, about 0.1 eV per atom too far below white tin, the metal (against the real difference in Mehl et al., arXiv:2010.07168). So a metal's formation energy can be about 0.1 eV too high for each Sn atom, as our fit to measured intermetallics also finds, with a wide scatter. That changes its energy above the hull only where elemental Sn is a competing phase."], "structure": {"cell": {"a": 4.284, "b": 21.641, "c": 6.486}, "sites": [["Ca", "4c", 0, 0.4014, 0.25], ["Cu", "4c", 0, 0.6944, 0.25], ["Sn", "4a", 0, 0, 0], ["Sn", "4c", 0, 0.5727, 0.25], ["Sn", "8f", 0, 0.1973, 0.5034]], "relaxed_in": "r²SCAN", "before_relaxation": {"source": "a calculated one from the Alexandria database", "space_group": "Cmcm", "cell": {"a": 4.279, "b": 21.452, "c": 6.702}, "sites": [["Ca", "4c", 0, 0.4026, 0.25], ["Cu", "4c", 0, 0.6979, 0.25], ["Sn", "4a", 0, 0, 0], ["Sn", "4c", 0, 0.5739, 0.25], ["Sn", "8f", 0, 0.1943, 0.5002]]}}, "values": {"formation_energy_eV_per_atom": -0.192, "energy_above_hull_meV_per_atom": 86, "cohesive_energy_eV_per_atom": 3.36, "band_gap_eV": 0.0, "states_at_fermi_level_per_eV_per_atom": 0.44, "unenhanced_sommerfeld_coefficient_mJ_per_K2_per_mol_of_atoms": 1.04, "density_g_per_cm3": 6.39, "volume_Å3_per_atom": 25.05, "magnetic_order": "none", "formation_energy_with_spin_orbit_eV_per_atom": -0.19, "band_gap_with_spin_orbit_eV": 0.0, "states_at_fermi_level_with_spin_orbit_per_eV_per_atom": 0.44, "dimensions_of_bonding": 3, "is_polar": false, "nearest_neighbours_Å": {"Cu–Sn": 2.63, "Sn–Sn": 3.11, "Ca–Sn": 3.29}, "neighbours": {"Ca": "11 Sn at 3.29 to 3.71 Å", "Cu": "7 Sn (1 at 2.63, 4 at 2.70 and 2 at 2.84 Å)", "Sn1": "6 Sn (4 at 3.11 and 2 at 3.24 Å) and 4 Ca at 3.43 Å", "Sn2": "1 Cu at 2.63 Å, 4 Sn at 3.11 Å and 3 Ca (2 at 3.29 and 1 at 3.71 Å)", "Sn3": "3 Cu (2 at 2.70 and 1 at 2.84 Å), 4 Sn (2 at 3.13, 1 at 3.20 and 1 at 3.29 Å) and 2 Ca at 3.42 Å"}, "shortest_distances_of_other_pairs_Å": {"Ca–Cu": 3.85}, "lowest_mixture_of_other_formulas": [{"formula": "CaCu2Sn2", "space_group": "C2/m", "share_of_atoms": 0.417, "formation_energy_eV_per_atom": -0.338, "structure_is_from": "the Materials Project"}, {"formula": "Sn", "share_of_atoms": 0.333}, {"formula": "CaSn2", "space_group": "R-3m", "share_of_atoms": 0.25, "formation_energy_eV_per_atom": -0.548, "structure_is_by_analogy": true}], "energy_above_that_mixture_meV_per_atom": 86}, "notes_on_the_results": {"notes": ["No moments survive from a start with parallel spins."]}, "run_times": {"relaxation_and_ground_state": ["The learned potential PET-MAD, first guess at the structure, which DFT may not use (12 atoms): 17 s on 4 vCPUs (AMD EPYC).", "r²SCAN single point, 3 runs (12 atoms): from 14 s (120 k-points, light settings) to 25 s (120 k-points, spin-polarised, light settings) on 4 vCPUs (AMD EPYC), summing to 62 s.", "r²SCAN single point (12 atoms, 336 k-points): 10 s on 16 vCPUs (AMD EPYC).", "r²SCAN relaxation, 2 runs (12 atoms): 9 s (120 k-points, 5 steps) and 24 s (336 k-points, 6 steps) on 16 vCPUs (AMD EPYC).", "r²SCAN single point with band energies (12 atoms, 162 k-points, bands at 150 k-points): 14 s on 16 vCPUs (AMD EPYC).", "r²SCAN single point with density of states (12 atoms, 100 k-points, 800-point k-mesh for the density of states): 13 s on 16 vCPUs (AMD EPYC).", "r²SCAN+SOC single point with density of states (12 atoms, 100 k-points, 800-point k-mesh for the density of states): 80 s on 16 vCPUs (AMD EPYC).", "Together these used 45 vCPU-minutes."]}}